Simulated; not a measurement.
{"material": "amorphous SiO₂/largely crystalline HfO₂ with an oxide layer of 50% Be and 50% La, at 3.6×10¹⁴ cations/cm²", "family": "thinner and thicker dipole layers between amorphous silica and largely crystalline hafnia", "design": {"dopant": "La", "codopant": "Be", "share": 50, "cations": 4}, "added_cations_1e14_per_cm2": {"Be": 1.81, "La": 1.81}, "method": "Learned potentials made this structure. NEP89 quenched the two films, and PET-MAD relaxed them, and then, with every mass set to 25 u, melted the middle of the stack at 5000 K, held it at 3200 K for 4.5 ps, cooled it to 1400 K in 9 ps and then to 100 K, and relaxed it. r²SCAN at 500 eV (PAW, Γ point, dipole correction) then relaxed it for up to 12 steps, towards 0.12 eV/Å. Atoms tagged 0 stayed where the potentials put them, and those tagged 2 moved as one body. The undoped stacks' and crystalline oxides' values were calculated beforehand in the DFT code, with the same PAW files. A threshold shift is the vacuum step of a blank, which is the same stack with a layer of HfO₂, less this stack's. The blank's layer has as many cations as this one. What HSE06 adds to the blank is taken from a blank with eight. No cell was tested for whether bonds still join the silica to the hafnia.", "check_against_measurements": "At this dose the method failed its check. With La, Al and Y, mean shifts from the blank were 0.165 V off, where predicting no shift gives 0.166, though the three came out in the measured order. From the stack with no layer, which wasn't the check's zero, they were 0.05 V off. The measured values were interpolated or scaled from other doses, and the other elements and quantities are unchecked at this one. No measured shift was compared for Be. Measured with La alone, in other stacks: −55 mV for each 10¹⁴/cm² (Suarez-Segovia et al., IEEE Electron Device Letters), and −0.35 V from a cap of unknown dose (Sato et al., VLSI Symposium 2008).", "limits": "There is no silicon channel, gate metal or fixed charge, and the layer was put at the interface by hand. The potentials have no explicit long-range electrostatics. PET-MAD's energies favour large dipoles more than r²SCAN's do, so it probably exaggerates differences between layers. The slab's free faces can set its gap. The melt's height is fixed by an assumed volume for each oxide, which the added thickness mostly repeats.", "note": "This is one small glass. Its step scatters from glass to glass by 0.6 to 1.2 V, depending on the layer, so only the mean of many is a prediction. A state's shares are as the DFT code divides it among the atoms, and another division would give other shares.", "zero_of_the_shifts": "The blank only adds HfO₂ to HfO₂, which should shift nothing, yet its vacuum step lies 0.21 ± 0.05 V from that of the stack with no layer, for an unknown cause. So the zero of these shifts is unsure by about that much, and those from the blank were mostly more negative than the measured ones.", "threshold_shift_of_all_cells_V": {"mean": -0.301, "standard_error": 0.077, "cells": 127, "mean_from_the_stack_with_no_layer": -0.089}, "r2SCAN": {"vacuum_step_hafnia_less_silica_eV": 0.488, "slab_gap_eV": 3.662, "highest_filled_state_shares": {"O": 0.94, "Si": 0.0, "Hf": 0.05, "La": 0.0, "Be": 0.01}, "lowest_empty_state_shares": {"O": 0.66, "Si": 0.3, "Hf": 0.0, "La": 0.04, "Be": 0.0}, "threshold_shift_V": -1.935, "largest_force_left_eV_per_angstrom": 0.083, "dopants": {"Be": {"effective_coordination_number": 3.35, "oxygen_bond_angstrom": 1.593, "share_of_its_oxygens_on_Si": 0.17, "share_of_its_oxygens_on_Hf": 0.67}, "La": {"effective_coordination_number": 3.7, "oxygen_bond_angstrom": 2.311, "share_of_its_oxygens_on_Si": 0.29, "share_of_its_oxygens_on_Hf": 0.57}}, "Si_O_Si_bridges": 46, "oxygens_on_one_Si": 4, "O_O_bonds": 0}, "structure_from_the_learned_potentials": {"cell_angstrom": [10.5, 10.5, 28.0], "elements": "O Si O O O O Si O O O Si O O Si O O Si Si Si O O Si O O O Si Si O Si O O O Si O O Si Si O O Si O Si O Si O O O O Si Si O O Si O O Si O O Si O O O O O O O Si O O O Si O O O Hf O O O O O Hf O O Hf O O Hf O O O Hf O O O Hf O O O Hf O Hf O O O O O O O O O O O Hf O O Hf Hf Hf O O Hf O O Hf Hf Hf Hf Hf Hf Hf O O O Hf Hf Hf O O O O O O Hf O O O La O Be La Be O O", "tags": "010010001011001101110100101100110100100110001000000100100001011101101111112212221112112212212112212111222112122222112122222121222111111121111212111111111", "positions_angstrom": [[7.891, 5.193, 6.592], [9.356, 1.785, 10.639], [6.822, 0.282, 8.321], [1.609, 0.13, 8.272], [1.768, 2.09, 10.491], [0.536, 1.276, 6.15], [8.693, 3.921, 7.256], [8.406, 7.182, 8.293], [3.544, 8.797, 12.189], [0.491, 7.145, 8.185], [8.774, 4.663, 10.374], [7.782, 1.748, 10.173], [2.058, 3.404, 5.642], [9.74, 7.282, 9.232], [9.572, 6.101, 10.398], [7.078, 8.836, 10.119], [4.563, 2.6, 8.53], [2.217, 7.946, 11.749], [3.875, 4.181, 13.567], [7.226, 4.763, 10.953], [5.439, 8.671, 8.025], [9.928, 9.368, 11.427], [3.94, 5.146, 5.503], [1.858, 6.798, 5.912], [2.544, 4.768, 9.889], [4.308, 0.776, 6.202], [5.899, 5.678, 11.405], [0.944, 8.991, 11.827], [6.03, 9.64, 9.175], [7.02, 7.79, 6.119], [6.115, 9.569, 12.4], [4.273, 0.855, 12.442], [7.302, 1.797, 8.588], [9.831, 8.745, 9.916], [4.41, 7.724, 5.757], [0.564, 7.515, 6.589], [7.139, 8.514, 11.712], [9.622, 7.086, 5.961], [4.414, 2.258, 5.453], [2.774, 3.384, 10.74], [9.676, 0.501, 11.572], [1.221, 1.483, 9.074], [6.127, 2.892, 8.628], [3.434, 6.524, 6.239], [5.146, 4.853, 12.608], [3.928, 3.719, 7.576], [5.436, 10.142, 5.844], [4.317, 1.161, 7.793], [8.194, 6.815, 6.712], [3.628, 3.622, 5.987], [8.135, 2.38, 7.304], [1.934, 6.782, 12.802], [0.884, 2.815, 6.571], [3.536, 6.479, 7.849], [10.116, 1.45, 9.262], [1.424, 10.497, 6.65], [8.848, 4.271, 8.816], [2.868, 0.084, 5.914], [5.616, 8.594, 6.408], [9.469, 3.356, 11.165], [0.703, 9.109, 6.331], [6.556, 7.031, 11.987], [2.888, 3.701, 12.317], [4.849, 10.122, 10.178], [10.112, 3.799, 6.482], [4.15, 2.751, 10.095], [3.368, 6.145, 9.475], [1.507, 2.741, 8.087], [4.875, 5.968, 10.166], [8.67, 8.682, 12.227], [4.604, 9.955, 11.807], [2.58, 7.355, 10.252], [6.472, 3.812, 15.699], [8.145, 3.989, 18.018], [10.143, 0.688, 21.018], [8.395, 10.072, 20.731], [8.24, 9.061, 16.744], [6.643, 9.75, 22.542], [8.394, 7.349, 20.539], [8.39, 2.099, 20.531], [9.932, 4.946, 17.196], [5.055, 4.064, 18.035], [1.389, 5.316, 17.572], [4.892, 8.603, 22.12], [0.807, 8.51, 14.998], [9.362, 0.302, 14.634], [1.392, 8.605, 22.123], [1.391, 4.826, 20.733], [3.053, 8.618, 18.341], [4.892, 10.073, 20.728], [8.392, 3.35, 22.117], [6.628, 1.136, 18.839], [8.393, 4.824, 20.731], [3.347, 6.114, 18.89], [8.436, 7.648, 18.344], [3.143, 2.058, 22.487], [3.147, 7.309, 22.496], [9.998, 6.171, 18.908], [6.642, 5.938, 21.022], [3.16, 0.876, 18.877], [1.365, 1.711, 18.213], [1.175, 0.373, 16.724], [4.89, 4.825, 20.732], [6.639, 7.31, 22.49], [6.641, 2.058, 22.485], [3.117, 5.037, 14.728], [8.141, 1.177, 16.689], [4.888, 7.35, 20.536], [6.698, 8.856, 18.755], [4.89, 2.099, 20.531], [10.139, 2.056, 22.49], [1.392, 10.074, 20.73], [3.142, 0.688, 21.016], [1.389, 7.352, 20.541], [10.468, 5.428, 15.305], [8.59, 2.114, 18.382], [8.394, 8.602, 22.122], [3.377, 5.032, 17.113], [3.141, 9.751, 22.543], [1.389, 2.101, 20.533], [4.891, 3.35, 22.117], [10.144, 9.749, 22.546], [10.14, 7.307, 22.499], [1.424, 6.569, 14.745], [10.142, 5.94, 21.025], [1.5, 7.253, 18.384], [1.39, 3.352, 22.119], [6.644, 0.687, 21.015], [3.141, 5.94, 21.024], [6.66, 10.244, 17.257], [5.014, 6.332, 16.827], [2.84, 3.026, 17.511], [5.253, 1.348, 16.581], [6.641, 5.08, 17.109], [4.96, 7.661, 18.4], [4.656, 2.16, 18.318], [6.641, 4.498, 22.545], [6.656, 6.324, 18.908], [8.324, 6.302, 16.848], [10.394, 2.993, 17.592], [10.439, 8.413, 17.832], [10.141, 4.497, 22.547], [10.093, 9.699, 16.032], [3.14, 4.498, 22.547], [2.498, 7.111, 16.356], [5.152, 9.038, 16.748], [3.058, 9.523, 16.198], [10.105, 0.847, 18.945], [8.201, 1.136, 15.083], [6.072, 2.166, 12.49], [5.821, 2.448, 15.339], [6.893, 1.568, 14.402], [4.612, 2.899, 14.196]]}, "structure_after_r2SCAN": {"cell_angstrom": [10.5, 10.5, 28.0], "elements": "O Si O O O O Si O O O Si O O Si O O Si Si Si O O Si O O O Si Si O Si O O O Si O O Si Si O O Si O Si O Si O O O O Si Si O O Si O O Si O O Si O O O O O O O Si O O O Si O O O Hf O O O O O Hf O O Hf O O Hf O O O Hf O O O Hf O O O Hf O Hf O O O O O O O O O O O Hf O O Hf Hf Hf O O Hf O O Hf Hf Hf Hf Hf Hf Hf O O O Hf Hf Hf O O O O O O Hf O O O La O Be La Be O O", "tags": "010010001011001101110100101100110100100110001000000100100001011101101111112212221112112212212112212111222112122222112122222121222111111121111212111111111", "positions_angstrom": [[7.891, 5.193, 6.592], [9.388, 1.806, 10.618], [6.822, 0.282, 8.321], [1.609, 0.13, 8.272], [1.766, 2.114, 10.481], [0.536, 1.276, 6.15], [8.693, 3.921, 7.256], [8.406, 7.182, 8.293], [3.621, 8.81, 12.125], [0.491, 7.145, 8.185], [8.829, 4.674, 10.368], [7.807, 1.769, 10.155], [2.058, 3.404, 5.642], [9.74, 7.282, 9.232], [9.625, 6.104, 10.387], [7.096, 8.86, 10.107], [4.563, 2.6, 8.53], [2.291, 7.991, 11.646], [3.998, 4.282, 13.437], [7.272, 4.784, 10.875], [5.439, 8.671, 8.025], [9.988, 9.386, 11.384], [3.94, 5.146, 5.503], [1.858, 6.798, 5.912], [2.611, 4.799, 9.896], [4.308, 0.776, 6.202], [5.982, 5.742, 11.288], [1.033, 9.045, 11.685], [6.03, 9.64, 9.175], [7.02, 7.79, 6.119], [6.172, 9.588, 12.399], [4.311, 0.851, 12.499], [7.302, 1.797, 8.588], [9.824, 8.752, 9.879], [4.41, 7.724, 5.757], [0.564, 7.515, 6.589], [7.202, 8.546, 11.703], [9.622, 7.086, 5.961], [4.414, 2.258, 5.453], [2.782, 3.402, 10.74], [9.732, 0.504, 11.483], [1.221, 1.483, 9.074], [6.127, 2.892, 8.628], [3.434, 6.524, 6.239], [5.176, 4.893, 12.395], [3.928, 3.719, 7.576], [5.436, 10.142, 5.844], [4.317, 1.161, 7.793], [8.194, 6.815, 6.712], [3.628, 3.622, 5.987], [8.135, 2.38, 7.304], [2.041, 6.785, 12.634], [0.884, 2.815, 6.571], [3.536, 6.479, 7.849], [10.113, 1.489, 9.214], [1.424, 10.497, 6.65], [8.848, 4.271, 8.816], [2.868, 0.084, 5.914], [5.616, 8.594, 6.408], [9.513, 3.367, 11.14], [0.703, 9.109, 6.331], [6.637, 7.055, 11.934], [2.923, 3.706, 12.306], [4.897, 10.2, 10.186], [10.112, 3.799, 6.482], [4.145, 2.738, 10.086], [3.425, 6.173, 9.459], [1.507, 2.741, 8.087], [4.972, 6.043, 10.044], [8.735, 8.714, 12.198], [4.668, 9.983, 11.817], [2.656, 7.429, 10.146], [6.771, 4.206, 15.234], [8.524, 4.392, 17.534], [10.586, 1.148, 20.554], [8.838, 10.532, 20.267], [8.65, 9.482, 16.325], [7.086, 10.21, 22.078], [8.837, 7.808, 20.075], [8.834, 2.559, 20.067], [10.285, 5.353, 16.776], [5.5, 4.495, 17.619], [1.763, 5.96, 16.761], [5.335, 9.063, 21.656], [0.927, 8.734, 14.623], [9.775, 0.718, 14.218], [1.835, 9.064, 21.659], [1.835, 5.286, 20.269], [3.529, 9.091, 17.956], [5.335, 10.533, 20.264], [8.835, 3.81, 21.653], [7.07, 1.582, 18.402], [8.836, 5.284, 20.267], [3.691, 6.54, 18.424], [8.851, 8.073, 17.912], [3.587, 2.517, 22.023], [3.59, 7.768, 22.032], [10.467, 6.596, 18.438], [7.086, 6.397, 20.558], [3.597, 1.318, 18.419], [1.799, 2.123, 17.775], [1.637, 0.792, 16.26], [5.333, 5.285, 20.268], [7.082, 7.769, 22.026], [7.085, 2.518, 22.021], [3.383, 5.273, 14.541], [8.56, 1.609, 16.254], [5.332, 7.81, 20.072], [7.104, 9.296, 18.336], [5.333, 2.559, 20.067], [10.582, 2.516, 22.026], [1.835, 10.534, 20.266], [3.585, 1.148, 20.552], [1.832, 7.812, 20.077], [10.622, 5.658, 14.84], [9.026, 2.542, 17.947], [8.837, 9.062, 21.658], [3.817, 5.447, 16.709], [3.584, 10.21, 22.079], [1.832, 2.561, 20.069], [5.334, 3.81, 21.653], [10.587, 10.209, 22.082], [10.583, 7.767, 22.035], [1.652, 6.832, 14.613], [10.585, 6.4, 20.561], [1.965, 7.798, 17.903], [1.834, 3.812, 21.655], [7.087, 1.146, 20.551], [3.584, 6.4, 20.56], [7.086, 10.662, 16.841], [5.42, 6.737, 16.372], [3.255, 3.5, 17.153], [5.668, 1.717, 16.2], [7.045, 5.503, 16.624], [5.387, 8.104, 17.942], [5.094, 2.601, 17.919], [7.085, 4.958, 22.081], [7.082, 6.753, 18.436], [8.714, 6.74, 16.41], [10.84, 3.453, 17.236], [10.845, 8.909, 17.472], [10.585, 4.957, 22.083], [10.493, 10.119, 15.643], [3.583, 4.958, 22.083], [2.986, 7.763, 15.882], [5.615, 9.435, 16.281], [3.552, 10.018, 15.679], [10.543, 1.266, 18.474], [8.609, 1.536, 14.67], [6.088, 2.274, 12.24], [6.18, 2.792, 15.016], [7.25, 1.906, 14.002], [4.787, 3.032, 14.051]]}, "run_times": ["melt and quench of 2 cells with the learned potential PET-MAD, 64 runs (153 atoms): 1,815 to 4,744 s each on 4 vCPUs (AMD EPYC, Intel Xeon).", "r²SCAN relaxation, 127 runs (153 atoms): 96 to 649 s each on 16 vCPUs (AMD EPYC, Intel Xeon).", "HSE06 single point, 4 runs (153 atoms): 370 to 755 s each on 16 vCPUs (AMD EPYC, Intel Xeon)."]}